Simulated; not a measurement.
{"material": "amorphous In₄₀Al₃₉Sn₂₁ oxide", "family": "amorphous oxide semiconductors", "design": {"base": "Sn", "second": "In", "second_percent": 40, "third": "Al", "third_percent": 39, "fourth": null, "fourth_percent": 0}, "nominal_atomic_percent": {"Al": 14.97, "In": 15.36, "O": 61.61, "Sn": 8.06}, "method": "One cell of this glass, which learned potentials quenched from the melt and DFT then relaxed. One cell's values scatter about the glass's. Springs kept the hot anions from pairing. So fast a quench leaves more disorder than a real glass has, and the composition may really crystallise or unmix. VASP then calculated the cells in r²SCAN+rVV10 at one k-point, without spin. A cell counts as relaxed if no force is over 0.15 eV/Å. A learned potential proposes how the ions follow a strain or a field, and directions in which it slides are pinned. That can leave one cell's modulus a fifth too high. The moduli are Voigt's averages, an upper bound. Neighbours are counted within 1.32 times the cation's usual distance to its three nearest anions, and their means are over the cations. The mean bond length averages each kind of bond's median. The formation energy is from the elements' crystals and molecules, whose runs had their own cutoff and k-meshes, with no correction. The electrons' responses are plain r²SCAN's. The spectrum is of independent electrons on a finer mesh, with the empty bands raised by HSE06's shift. Tauc's line is fitted where α is 30,000 to 200,000 per cm, and no gap is given where it ends well below the cells' lowest transitions. The index is at 633 nm, from ε∞ in a finite field, with that spectrum's dispersion.", "check_against_measurements": {"summary": "Against measurements on dense films and bulk glasses of oxides and oxynitrides, this method's mean error, and its root-mean-square error in a change, were: density 1% low and 5% (45 cases); Young's modulus 18% low and 21% (29 cases); index 1% high and 3% (34 cases); dielectric constant κ 3% low and 37% (76 cases); Tauc gap 13% low and 23% (31 cases, and 1 with no value). Over amorphous materials of all sorts, they were 1% high and 2% for 50 bond lengths, and 1% high and 13% for 53 coordination numbers. No formation energy or thermal conductivity was compared.", "properties": {"density": {"bar": "met", "least_change_taken_as_resolved": "12%"}, "Young's modulus": {"bar": "missed, with an error in a change of 21% (23% among films), against a bar of 11% and 64% for predicting no change", "least_change_taken_as_resolved": "26%"}, "refractive index": {"bar": "missed, with an error in a change of 4.1% among films, against a bar of 3.5% and 19% for predicting no change", "least_change_taken_as_resolved": "7%"}, "dielectric constant κ": {"bar": "missed, with an error in a change of 37% (45% among films), against a bar of 15% and 90% for predicting no change", "least_change_taken_as_resolved": "57%"}, "mean bond length": {"bar": "missed, with an error in a change of 2.7% among films, against a bar of 2% and 22% for predicting no change", "least_change_taken_as_resolved": "4%"}, "mean coordination number": {"bar": "missed, with an error in a change of 13% (15% among films), against a bar of 10% and 69% for predicting no change", "least_change_taken_as_resolved": "17%"}}}, "atoms_in_the_cell": {"Al": 15, "In": 15, "O": 61, "Sn": 8}, "density_g_per_cm3": 5.656, "youngs_modulus_gpa": 128.722, "mean_coordination": 5.237, "mean_bond_length_angstrom": 2.02, "formation_energy_ev_per_atom": -2.321, "static_dielectric_constant": 12.553, "refractive_index": 1.952, "bulk_modulus_gpa": 118.789, "shear_modulus_gpa": 48.781, "electronic_dielectric_constant": 3.669, "hse06_gap_between_levels_at_gamma_ev": 2.828, "failures": [], "structure_from_the_learned_potential": {"cubic_cell_side_angstrom": 10.608, "positions_angstrom": {"Al": [[9.964, 1.328, 7.202], [3.791, 9.605, 5.248], [0.147, 10.27, 1.476], [0.713, 6.602, 7.696], [1.742, 3.416, 7.656], [3.012, 3.345, 2.187], [5.335, 6.912, 10.012], [0.442, 9.753, 5.707], [3.721, 7.22, 7.269], [7.74, 9.195, 5.996], [2.061, 8.405, 3.157], [7.908, 1.807, 8.921], [6.312, 9.436, 2.959], [10.43, 9.59, 9.073], [5.707, 1.958, 2.555]], "In": [[7.712, 6.784, 1.892], [7.228, 4.222, 3.903], [10.382, 4.684, 2.662], [3.209, 0.415, 2.397], [7.895, 9.475, 10.46], [3.377, 2.254, 5.302], [4.496, 2.32, 10.054], [0.018, 2.618, 10.329], [9.444, 4.316, 6.167], [4.39, 6.365, 2.197], [5.571, 9.922, 8.503], [6.574, 1.287, 5.678], [2.058, 5.535, 4.834], [9.685, 7.497, 4.281], [2.677, 8.478, 10.27]], "O": [[1.731, 9.39, 1.675], [0.842, 8.578, 4.355], [9.57, 3.228, 3.991], [7.421, 8.823, 1.704], [0.322, 10.269, 7.48], [5.421, 0.237, 2.296], [4.839, 5.87, 6.605], [6.4, 8.151, 9.329], [2.638, 6.763, 3.27], [2.349, 1.797, 7.156], [7.108, 9.804, 4.474], [0.534, 7.759, 9.029], [3.451, 9.36, 3.57], [9.675, 1.015, 9.075], [7.169, 7.575, 6.505], [8.784, 8.911, 8.572], [0.008, 3.027, 7.26], [4.591, 0.512, 5.36], [7.389, 4.573, 6.018], [3.121, 1.954, 1.043], [8.226, 1.883, 7.109], [8.634, 3.129, 9.993], [1.915, 1.35, 3.814], [4.226, 2.646, 3.289], [9.448, 8.845, 5.834], [4.104, 0.618, 9.023], [5.626, 7.815, 3.284], [4.529, 8.16, 5.89], [3.604, 8.85, 8.251], [10.307, 0.807, 5.488], [8.604, 6.647, 10.322], [6.944, 0.502, 9.731], [1.846, 3.029, 9.506], [2.263, 9.871, 6.062], [5.364, 5.271, 3.812], [1.897, 6.666, 0.378], [10.528, 5.607, 4.756], [2.456, 4.002, 6.07], [6.934, 2.186, 3.775], [3.874, 6.518, 9.043], [0.223, 1.474, 1.447], [3.592, 4.629, 1.075], [6.829, 10.282, 6.995], [4.049, 3.948, 8.794], [4.412, 7.879, 0.645], [6.672, 5.567, 8.841], [8.091, 4.638, 1.93], [5.942, 2.827, 1.02], [2.054, 6.946, 6.594], [6.404, 2.967, 8.986], [9.962, 9.33, 0.239], [9.888, 10.31, 2.987], [1.543, 10.144, 9.683], [7.832, 6.497, 4.018], [9.965, 6.842, 2.171], [1.737, 4.082, 3.136], [9.618, 6.127, 7.407], [0.188, 4.662, 0.575], [6.072, 5.89, 0.715], [1.369, 5.139, 8.377], [5.253, 2.83, 6.25]], "Sn": [[10.513, 1.478, 3.62], [5.907, 6.813, 5.068], [10.529, 6.678, 0.186], [5.691, 4.264, 7.5], [8.029, 7.056, 8.307], [2.444, 0.023, 7.95], [2.649, 4.986, 9.923], [7.13, 4.197, 0.086]]}}, "structure_relaxed_by_dft": {"cubic_cell_side_angstrom": 10.596, "positions_angstrom": {"Al": [[9.954, 1.32, 7.2], [3.789, 9.594, 5.244], [0.139, 10.256, 1.478], [0.706, 6.594, 7.688], [1.744, 3.414, 7.653], [3.009, 3.341, 2.18], [5.336, 6.898, 9.987], [0.45, 9.739, 5.703], [3.71, 7.213, 7.26], [7.74, 9.188, 5.983], [2.062, 8.392, 3.153], [7.891, 1.81, 8.902], [6.3, 9.421, 2.946], [10.419, 9.576, 9.066], [5.707, 1.951, 2.544]], "In": [[7.699, 6.777, 1.894], [7.219, 4.209, 3.903], [10.363, 4.675, 2.659], [3.199, 0.413, 2.391], [7.882, 9.478, 10.441], [3.371, 2.257, 5.291], [4.491, 2.319, 10.038], [0.021, 2.621, 10.312], [9.423, 4.296, 6.175], [4.393, 6.353, 2.194], [5.56, 9.907, 8.474], [6.566, 1.294, 5.672], [2.061, 5.532, 4.831], [9.677, 7.478, 4.285], [2.682, 8.482, 10.265]], "O": [[1.725, 9.379, 1.674], [0.847, 8.564, 4.354], [9.544, 3.227, 4.003], [7.404, 8.813, 1.688], [0.324, 10.262, 7.476], [5.41, 0.231, 2.283], [4.827, 5.87, 6.596], [6.393, 8.149, 9.314], [2.643, 6.754, 3.269], [2.362, 1.799, 7.148], [7.103, 9.779, 4.46], [0.541, 7.753, 9.019], [3.453, 9.346, 3.567], [9.645, 1.0, 9.068], [7.167, 7.571, 6.496], [8.777, 8.897, 8.566], [0.012, 3.016, 7.273], [4.59, 0.51, 5.363], [7.369, 4.582, 6.026], [3.115, 1.948, 1.036], [8.223, 1.909, 7.093], [8.628, 3.132, 9.971], [1.908, 1.343, 3.809], [4.226, 2.637, 3.279], [9.447, 8.831, 5.837], [4.1, 0.614, 9.017], [5.628, 7.795, 3.275], [4.527, 8.153, 5.887], [3.596, 8.84, 8.239], [10.298, 0.807, 5.485], [8.593, 6.617, 10.308], [6.92, 0.511, 9.712], [1.854, 3.024, 9.496], [2.262, 9.858, 6.057], [5.351, 5.252, 3.818], [1.901, 6.668, 0.381], [10.521, 5.594, 4.762], [2.442, 3.999, 6.065], [6.935, 2.171, 3.766], [3.867, 6.515, 9.029], [0.209, 1.474, 1.443], [3.587, 4.626, 1.074], [6.847, 10.286, 6.988], [4.041, 3.949, 8.777], [4.415, 7.873, 0.639], [6.647, 5.577, 8.835], [8.088, 4.628, 1.928], [5.945, 2.828, 1.02], [2.043, 6.94, 6.587], [6.396, 2.966, 8.966], [9.952, 9.3, 0.244], [9.867, 10.298, 2.988], [1.536, 10.14, 9.678], [7.829, 6.473, 4.02], [9.958, 6.842, 2.173], [1.732, 4.075, 3.129], [9.602, 6.111, 7.404], [0.19, 4.661, 0.571], [6.061, 5.881, 0.714], [1.361, 5.133, 8.371], [5.244, 2.841, 6.221]], "Sn": [[10.495, 1.481, 3.62], [5.905, 6.799, 5.066], [10.518, 6.679, 0.194], [5.684, 4.264, 7.484], [8.017, 7.047, 8.296], [2.442, 0.027, 7.942], [2.646, 4.988, 9.913], [7.129, 4.2, 0.083]]}}, "run_times": ["melt and quench on the learned potential PET-MAD-S 1.6 (with VASP's single points, to correct its pressure), 6 runs (99 atoms): 1,866 to 3,046 s each on 16 vCPUs (AMD EPYC, Intel Xeon).", "r²SCAN+rVV10 relaxation in VASP, 6 runs (99 atoms): 205 to 1,921 s each on 16 vCPUs (AMD EPYC, Intel Xeon).", "r²SCAN response to a field in VASP, 4 runs (99 atoms): 882 to 2,399 s each on 16 vCPUs (AMD EPYC, Intel Xeon).", "r²SCAN+rVV10 force constants in VASP, 4 runs (99 atoms): 745 to 996 s each on 16 vCPUs (AMD EPYC, Intel Xeon).", "r²SCAN+rVV10 elastic constants in VASP, 6 runs (99 atoms): 1,017 to 1,647 s each on 16 vCPUs (AMD EPYC, Intel Xeon).", "HSE06 levels in VASP, 4 runs (99 atoms): 150 to 259 s each on 16 vCPUs (AMD EPYC).", "r²SCAN optical spectrum in VASP, 4 runs (99 atoms): 910 to 1,599 s each on 16 vCPUs (AMD EPYC, Intel Xeon)."]}